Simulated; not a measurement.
{"formula": "In3BiTe", "space_group": "P2_1/m", "property": "surface energy and work function", "of": {"face": "(1 0 0)", "terminations": ["In, with Bi at 0.54 Å beneath it as cut", "In, with Te at 1.89 Å beneath it as cut"]}, "method": {"name": "r²SCAN+rVV10 on a slab", "program": "dft", "known_error": "In our r²SCAN tests, work functions were 0.2 eV too low on average and up to 0.7 (37 faces of 16 crystals), and five elements' mean surface energies within 21% of measurement; compounds' are untested."}, "notes": ["The surface stress is rough: in our test on one face of a metal, it went from 0.8 to 1.9 N/m with the mesh and the thickness.", "The cut breaks 8.6 In–Bi (3.12 to 3.58 Å), 2.2 In–In (3.47 Å) and 2.2 In–Te (2.95 Å) bonds per nm², besides 4.3 In–In (3.60 Å) contacts, for the two new faces together.", "The slab's two sides differ, so its energy and stress are their means, and any pair of numbers is in the order of the terminations.", "The slab is bare and stoichiometric. A learned potential (PET-OMat) chose its cut and starting positions, from which r²SCAN+rVV10 relaxed it, with its middle held. A reconstruction may have been missed, and no other thickness was tried.", "The values leave out spin–orbit coupling."], "caution": "Some of these results are doubtful; see the notes after them.", "values": {"mean_surface_energy_J_per_m2": 0.39, "work_function_eV": [4.12, 4.15], "mean_tensile_surface_stress_averaged_over_directions_N_per_m": 0.1, "outer_atoms_move_out_from_slab_middle_A": [{"In": -0.32}, {"In": -0.25}]}, "structure": {"cell": {"a": 7.322, "b": 4.682, "c": 9.878, "beta": 109.85}, "sites": [["In", "2e", 0.0026, 0.25, 0.3947], ["In", "2e", 0.6281, 0.25, 0.6151], ["In", "2e", 0.7003, 0.25, 0.9808], ["Bi", "2e", 0.5499, 0.25, 0.29], ["Te", "2e", 0.0253, 0.25, 0.8273]], "relaxed_in": "r²SCAN+rVV10", "starting_structure": "a calculated one from the Alexandria database", "slab": {"atoms": 20, "thickness_A": 13.8, "surface_cell": {"a": 4.68, "b": 9.88, "gamma": 90.0}}}, "ground_state": {"method": "r²SCAN+rVV10", "program": "dft", "energy_above_hull_meV_per_atom": 81, "magnetic_order": "none"}, "notes_on_the_results": {"notes": ["The atoms of so soft a crystal can stay where the learned potential left them, with forces under the limit, so the outer atoms' moves are unsure.", "Another cut of this face gives 0.41 J/m², as the mean of its two sides.", "The remaining notes are on the crystal's structure and ground state.", "The ground state's bands, in r²SCAN+rVV10, touch or overlap only slightly, and that functional can close a real gap."]}, "run_times": {"this_property": ["The learned potential PET-OMat, first guess at the structure, which DFT may not use (10 atoms): 9 s on 4 vCPUs (Intel Xeon).", "The learned potential PET-OMat, screening and relaxations of candidate slabs, 3 runs (at most 128 atoms): from 34 s (1 face) to 4.3 min (13 faces) on 16 vCPUs, summing to 5.6 min.", "r²SCAN+rVV10 relaxation in a fixed cell, 6 runs (cell with vacuum): from 40 s (20 atoms, 40 k-points, 6 steps) to 2.7 min (40 atoms, 16 k-points, 10 steps) on 16 vCPUs (AMD EPYC), summing to 7.3 min.", "r²SCAN+rVV10 single point, 9 runs: from 23 s (10 atoms, 720 k-points) to 98 s (40 atoms, 36 k-points, cell with vacuum) on 16 vCPUs (AMD EPYC), summing to 6.9 min.", "r²SCAN+rVV10 single point with band energies, 3 runs (20 atoms, cell with vacuum): from 45 s (72 k-points, bands at 18 k-points) to 57 s (96 k-points, bands at 22 k-points) on 16 vCPUs (AMD EPYC), summing to 2.5 min.", "r²SCAN+rVV10 single point (10 atoms, 720 k-points): 2.4 min on 4 vCPUs (Intel Xeon Platinum 8488C).", "Together these used 6.1 vCPU-hours.", "These runs were for 6 cuts of its faces together."]}}